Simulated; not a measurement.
{"formula": "Hg5At2", "space_group": "C2/m", "property": "refractive index and optical absorption", "method": {"name": "r²SCAN+rVV10 by independent particles, moved to HSE06's gap, without excitons, local fields, phonons or spin–orbit coupling", "program": "dft", "known_error": "In our test on PbTe, whose gap spin–orbit coupling nearly closes, this method falsely made it a solar cell of 28% efficiency."}, "notes": ["If p, d or f levels of Hg and At form a band edge, spin–orbit coupling mixes them, which can shrink the spread between polarisations.", "The onsets share the error of HSE06's gap. We have no test against measurement on compounds of Po or At, and in our tests on 56 of Tl, Pb or Bi, HSE06 without spin–orbit coupling missed the measured gap by 0.5 eV on average, and was usually too wide.", "Coordinates of k are in the reciprocal axes of the conventional cell.", "The remaining notes are on the crystal's structure and ground state.", "Nearly all the compounds of At from which the hull is built are copies of like elements' compounds, so a missing competing phase is likelier than usual.", "Spin–orbit coupling, left out unless a result names it, is strong in At. In our r²SCAN tests it raised four astatides' formation energies by 0.2 eV per At atom, lowered KAtF₄'s by as much, and narrowed the astatides' gaps by up to 0.9 eV.", "The ground state's two gaps alone don't show whether spin–orbit coupling has inverted the bands.", "Without spin–orbit coupling, a narrow gap in r²SCAN+rVV10 of a compound of Sb, Te, Hg or Tl can be too wide as well as too narrow.", "With spin–orbit coupling a gap in r²SCAN+rVV10 is usually too narrow, unless the bands are inverted, so it needn't be nearer the real one than the gap without."], "caution": "Some of these results are doubtful; see the notes after them.", "structure": {"cell": {"a": 11.663, "b": 6.749, "c": 6.957, "beta": 124.8}, "sites": [["Hg", "2a", 0, 0, 0], ["Hg", "4e", 0.25, 0.25, 0], ["Hg", "4i", 0.1258, 0, 0.5405], ["At", "4i", 0.3962, 0, 0.6298]], "relaxed_in": "r²SCAN+rVV10", "starting_structure": "a guess, made by putting other elements into another crystal's structure, with its cell estimated from like compounds, by learned potentials and a fit to DFT's volumes"}, "values": {"refractive_index_at_long_wavelengths": 3.78, "electronic_permittivity": 14.3, "refractive_index_at_589_nm": 4.37, "refractive_index_at_589_nm_by_polarisation": {"nearly perpendicular to the ab plane": 3.68, "at 6° from a": 5.07, "along b": 4.38}, "birefringence_at_long_wavelengths": 0.862, "birefringence_at_589_nm": 1.39, "abbe_number": null, "onset_of_direct_absorption_at_1_per_μm_eV": 1.12, "onset_above_band_gap_eV": 0.53, "onset_of_direct_absorption_at_10_per_μm_eV": 1.53, "direct_absorption_at_589_nm_per_μm": 49, "efficiency_of_an_ideal_solar_cell_0.5_μm_thick_by_direct_absorption_percent": 13.5}, "ground_state": {"method": "r²SCAN+rVV10", "program": "dft", "energy_above_hull_meV_per_atom": 9, "magnetic_order": "none"}, "notes_on_the_results": {"notes": ["Spin–orbit coupling takes much of HSE06's gap, so this spectrum, which lacks it, may be far from the real one.", "Every transition is moved up by 0.12 eV, which makes the least direct gap 0.79 eV, as in HSE06. The band gap in HSE06 is 0.59 eV, and without phonons nothing is absorbed between the two.", "The transition across r²SCAN+rVV10's least direct gap, at a point near k = (0.65, 0, 0.06), is allowed: its Kane energy 2|p|²/m is 1.07 eV, as a mean over polarisations.", "Direct absorption that is under 1 per μm, but can still matter in a thick piece, begins at the least direct gap of 0.79 eV.", "Some polarisation reaches 1 per μm at 0.84 eV, and at 1.38 eV all of them do, a spread of 0.54 eV. The first polarisation lies along b and the last at 61° from c, 90° apart.", "Up to 8 eV, the mean ε₂, smoothed by 0.1 eV, has a peak of 19 at 2.1 eV.", "Light of 589 nm lies above the direct gap, so the index there is the real part of a complex one, which we haven't tested and which can change fast with the wavelength. The mean index doesn't rise from 656 nm to 486, where it is 4.77 and 3.56, so it has no Abbe number.", "Sunlight (AM1.5G) offers 62.7 mA/cm² above the band gap of 0.59 eV, of which a film 500 nm thick on a mirror, with no reflection at its front, absorbs 46.5 by direct transitions. With only the radiative loss of a perfect absorber with that gap, a film's efficiency would be 13.5%.", "Spin–orbit coupling, which is left out, narrows the least direct gap by 0.24 eV, and may move the onsets by as much. A solar cell's efficiency could be far from this one.", "Spin–orbit coupling may invert these bands, which would make this spectrum's edge false."]}, "run_times": {"this_property": ["HSE06 single point with band energies (7 atoms, 4×4×4 k-mesh, bands at 6 k-points): 75 s on 16 vCPUs (Intel Xeon).", "r²SCAN+rVV10 single point with independent-particle optics, 2 runs (7 atoms, 144 k-points): 35 s (1 k-point for the optics, 12 empty bands) and 13 min (40 empty bands, k·p interpolation between the k-points) on 4 vCPUs (Intel Xeon).", "Together these used 74 vCPU-minutes."]}}